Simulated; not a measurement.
{"formula": "MnNiSb", "space_group": "F-43m", "property": "relaxed structure and ground state", "method": {"name": "HSEsol", "program": "dft", "in_general": "The crystal is relaxed with density functional theory in a plane-wave PAW code, using HSEsol, a hybrid of PBEsol with a quarter of exact exchange at short range, with spin. DFT starts from a learned potential's guess (PET-MAD or PET-OMat) where that lies near the starting structure, and from the starting structure too where the guess goes far. A few collinear magnetic orders are tried wherever a moment survives, and the relaxation keeps the starting symmetry unless such an order lowers it. All this is at 0 K, for perfectly ordered crystals, without zero-point energy, spin–orbit coupling, a Hubbard U or long-range dispersion forces. Here r²SCAN relaxes each crystal first and searches its magnetic orders. HSEsol then relaxes it again on a coarser k-mesh, and its energy is corrected to the usual mesh by the change that r²SCAN shows between the two. In HSE06, where we tested it, that leaves an error of about 2 meV per atom in an insulator, and up to 20 in a metal. Where both functionals give a crystal no moments and a gap of over 0.15 eV, and r²SCAN shows that the coarser mesh displaces its structure, that is corrected in the same way.", "caveats": ["Elemental Ni's magnetic order and energy are in doubt, since its d orbitals have several states. In our tests in HSE06, a ferromagnet of lower symmetry lay 0.05 eV per atom below the cubic one that was compared.", "In a magnetic alloy or element, HSEsol has several states of the d orbitals, and one of lower symmetry may lie below this one. In our tests in HSE06 one did in four of eight such metals, by 0.04 to 0.21 eV per atom. Opposed spins can themselves lower the symmetry and reach such a state, so the difference between the two orders may be off by as much.", "HSEsol keeps HSE06's screening length, which HSE06's authors chose partly by its agreement with 13 solids' measured band gaps."]}, "notes": ["In a magnetic alloy or element, HSEsol has several states of the d orbitals, and one of lower symmetry may lie below this one. In our tests in HSE06 one did in four of eight such metals, by 0.04 to 0.21 eV per atom. Opposed spins can themselves lower the symmetry and reach such a state, so the difference between the two orders may be off by as much.", "HSEsol began from r²SCAN's result, and ran on a coarser k-mesh. Its energy is corrected to the usual mesh by the change that r²SCAN shows between the two, which in a metal leaves it uncertain by 5 to 20 meV per atom.", "Elemental Ni's magnetic order and energy are in doubt, since its d orbitals have several states. In our tests in HSE06, a ferromagnet of lower symmetry lay 0.05 eV per atom below the cubic one that was compared."], "caution": "Some of these results are doubtful; see the notes after them.", "values": {"volume_Å3_per_atom": 16.8, "density_g_per_cm3": 7.76, "formation_energy_eV_per_atom": -0.484, "band_gap_eV": 0.0, "magnetic_order": "ferromagnetic", "net_spin_moment_μB_per_formula_unit": 4.13, "largest_atomic_spin_moment_μB": 4.09}, "structure": {"cell": {"a": 5.864}, "sites": [["Mn", "4a", 0, 0, 0], ["Ni", "4c", 0.25, 0.25, 0.25], ["Sb", "4b", 0.5, 0.5, 0.5]], "relaxed_in": "HSEsol", "starting_structure": "a measured one from the Crystallography Open Database", "before_relaxation": {"space_group": "F-43m", "cell": {"a": 5.927}, "sites": [["Mn", "4a", 0, 0, 0], ["Ni", "4c", 0.25, 0.25, 0.25], ["Sb", "4b", 0.5, 0.5, 0.5]]}}, "measured": ["Measured at an unlisted temperature: a = 5.927 Å (Otto et al., Journal of Physics: Condensed Matter 1, 2341, 1989; COD 1538915). The relaxed volume is 3.2% smaller."], "notes_on_the_results": {"notes": ["Relaxed MnNiSb: space group F-43m, 3 atoms in the primitive cell, 16.80 Å³ per atom, 7.76 g/cm³", "Neighbours: Mn has 4 Ni at 2.54 Å and 6 Sb at 2.93 Å. Ni has 4 Mn at 2.54 Å and 4 Sb at 2.54 Å. Sb has 4 Ni at 2.54 Å and 6 Mn at 2.93 Å.", "Formation energy: −0.484 eV per atom, from antiferromagnetic δ-Mn (space group Im-3m, not its usual form), ferromagnetic fcc Ni (space group Fm-3m) and rhombohedral Sb (space group R-3m).", "Magnetism: ferromagnetic, with a net moment of 4.13 μB per formula unit (μ₀M = 0.955 T). The moments within atomic spheres, whose radii are about 0.4 of each atom's shortest bond and so grow with it, are Mn 4.09, Ni 0.10, Sb −0.09 μB. r²SCAN searched the magnetic orders from five collinear starts, and its best with opposed spins was then relaxed in HSEsol too. In HSEsol that lies 117 meV per Mn above parallel spins, give or take 60 on these k-meshes. In r²SCAN itself, the best order with opposed spins lies 162 meV per Mn above parallel spins.", "r²SCAN had relaxed the crystal to 17.03 Å³ per atom.", "Band gap (HSEsol): none, so it is a metal. The run keeps the crystal's symmetry, so it would miss a gap that needs orbitals or charges to order."]}, "run_times": {"this_calculation": ["r²SCAN single point, 13 runs (spin-polarised): from 5 s (3 atoms, 432 k-points) to 62 s (6 atoms, 864 k-points) on 4 vCPUs, summing to 5.4 min.", "r²SCAN relaxation (3 atoms, 9×9×9 k-mesh, spin-polarised, 3 steps): 25 s on 4 vCPUs (Intel Xeon).", "r²SCAN relaxation, 2 runs (spin-polarised): 23 s (3 atoms, 16×16×16 k-mesh, 3 steps) and 87 s (6 atoms, 392 k-points, 4 steps) on 16 vCPUs.", "HSEsol single point, 4 runs (spin-polarised): from 47 s (3 atoms, 432 k-points) to 3.0 min (6 atoms, 216 k-points) on 16 vCPUs, summing to 6.9 min.", "HSEsol relaxation, 2 runs (spin-polarised): 1.7 min (3 atoms, 432 k-points, 3 steps) and 6.5 min (6 atoms, 216 k-points, 4 steps) on 16 vCPUs.", "Together these used 4.9 vCPU-hours."]}}